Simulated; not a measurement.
{"formula": "Li5TcO5", "space_group": "C2/m", "property": "band gap", "method": {"name": "HSE06, without phonons or spin–orbit coupling", "program": "dft", "known_error": "In our one test on a magnet of a 4d or 5d metal HSE06's gap was about 2 eV wider than the measured one, and in 44 magnetic insulators of 3d metals it missed by 0.7 eV on average."}, "notes": ["Whether the gap is direct is judged in the zone of the magnetic cell, which is twice as large as the crystal's primitive cell and folds its bands.", "The remaining notes are on the crystal's structure and ground state.", "r²SCAN can choose the wrong magnetic order, or give one to a crystal that really has none."], "caution": "Some of these results are doubtful; see the notes after them.", "values": {"band_gap_eV": 1.58, "gap_type": "direct", "least_direct_gap_eV": 1.58}, "structure": {"cell": {"a": 9.515, "b": 3.958, "c": 5.7, "beta": 108.63}, "sites": [["Li", "2a", 0, 0, 0], ["Li", "4i", 0.2944, 0, 0.1618], ["Li", "4i", 0.3129, 0, 0.6367], ["Tc", "2c", 0, 0, 0.5], ["O", "2d", 0, 0.5, 0.5], ["O", "4i", 0.1465, 0, 0.3269], ["O", "4i", 0.1557, 0, 0.8178]], "relaxed_in": "r²SCAN", "starting_structure": "a calculated one from the Alexandria database"}, "ground_state": {"method": "r²SCAN", "program": "dft", "energy_above_hull_meV_per_atom": 13, "band_gap_eV": 0.26, "magnetic_order": "antiferromagnetic"}, "notes_on_the_results": {"notes": ["HSE06 can hold up moments and open a false gap in a compound of a 4d or 5d metal that is really a metal, as many ruthenates and molybdates are.", "The remaining notes are on the crystal's structure and ground state.", "Against the structure on which the magnetic orders were first compared, the lowest one's relaxation strains the crystal by up to 2.2% and shifts atoms by up to 0.07 Å."]}, "run_times": {"this_property": ["HSE06 single point with band energies (22 atoms, 36 k-points, bands at 6 k-points, spin-polarised): 24 s on 16 vCPUs (AMD EPYC)."]}}